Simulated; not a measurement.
{"formula": "WO3N2H4", "space_group": "P3_221", "property": "piezoelectric response", "method": {"name": "r²SCAN+U+rVV10 (U = 3 eV on W), from the Berry phases and stresses of strained cells, the Born charges and the vibrations at Γ, at 0 K, with the response to a field in r²SCAN+U (U = 3 eV on W)", "program": "dft", "known_error": "In our tests of r²SCAN on three crystals like wurtzite, d₃₃ was 2 to 20% from the measured one, and a soft crystal's coefficients, or those whose electrons' and atoms' parts largely cancel, can be much further off."}, "notes": ["The values leave out spin–orbit coupling.", "The remaining notes are on the crystal's structure and ground state.", "In our tests on oxides, the gap in r²SCAN with a U missed measured ones by 0.5 eV on average, and was about as often too wide as too narrow.", "With spin–orbit coupling a gap in r²SCAN+U+rVV10 is usually too narrow, so it needn't be nearer the real one than the gap without."], "caution": "Some of these results are doubtful; see the notes after them.", "values": {"largest_longitudinal_e_C_per_m2": null, "largest_longitudinal_d_pC_per_N": null, "largest_shear_d_pC_per_N": null, "size_of_hydrostatic_d_pC_per_N": null, "largest_longitudinal_g_mV_m_per_N": null, "largest_thickness_coupling_k2_percent": null, "largest_shear_thickness_coupling_k2_percent": null, "largest_clamped_film_e31f_C_per_m2": null, "largest_harvesting_figure_GPa": null, "e_C_per_m2": null, "d_pC_per_N": null}, "structure": {"cell": {"a": 5.749, "c": 9.195}, "sites": [["W", "3a", 0.1915, 0, "2/3"], ["O", "3b", 0.7995, 0, "1/6"], ["O", "6c", 0.2378, 0.4936, 0.2527], ["N", "6c", 0.006, 0.2567, 0.7547], ["H", "6c", 0.1242, 0.4512, 0.7199], ["H", "6c", 0.184, 0.3883, 0.9457]], "relaxed_in": "r²SCAN+U+rVV10 (U = 3 eV on W)", "starting_structure": "a measured one from the Crystallography Open Database"}, "ground_state": {"method": "r²SCAN+U+rVV10", "program": "dft", "energy_above_hull_meV_per_atom": 101, "magnetic_order": "none"}, "notes_on_the_results": {"notes": ["No reliable coefficients were found. The lowest vibration at Γ has a frequency of 8i cm⁻¹, which is within its error of zero, so the calculation can't tell whether the crystal would distort. That vibration's kinetic energy is 36% N, 34% O and 21% W."]}, "run_times": {"this_property": ["r²SCAN+U+rVV10 finite-difference Γ-point phonons with their ground state (30 atoms, 48 k-points): 4.1 min on 16 vCPUs (Intel Xeon).", "r²SCAN+U DFPT permittivity and Born charges with their ground state (30 atoms, 48 k-points, further k-points of its own for the field's response): 24 s on 16 vCPUs (AMD EPYC).", "Together these used 71 vCPU-minutes."]}}